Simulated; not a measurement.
{"formula": "RbHgPuSe3", "space_group": "Cmcm", "property": "effective masses", "method": {"name": "r²SCAN+rVV10 without spin–orbit coupling or phonons, as the bare bands' conductivity masses, averaged over each edge's carriers at 300 K", "program": "The DFT code and BoltzTraP2 26.3.1", "known_error": "We have no test on magnets or on bands as narrow as its electrons', whose masses depend strongly on the functional, and whose real carriers often hop as small polarons."}, "notes": ["A carrier's mass is the harmonic mean over directions.", "The distance to the next band is the least at one k-point, among the states within 0.1 eV of the edge.", "A density-of-states mass is that of one band with both spins which would hold as many carriers.", "The moments are held in their order, which a real crystal may have lost at 300 K. Another order, even of nearly the same energy, can halve or double a heavy mass.", "Values are capped at 50 mₑ. A heavier mass is only rough, and the interpolation's noise can make it far too light.", "In reality an actinide's 5f bands are much changed by spin–orbit coupling and by correlation, which are left out, so the figures for any edge that is made of them are only a rough guide.", "Coordinates of k are in the reciprocal axes of the conventional cell.", "The remaining notes are on the crystal's structure and ground state.", "A partly filled 5f shell has several states in r²SCAN, and a calculation can end in one that is up to 0.1 eV per atom above the lowest, with another gap and another ranking of the magnetic orders.", "r²SCAN puts the filled 5f levels of plutonium too high and the empty ones too low, so the real gap may be much wider than r²SCAN's.", "r²SCAN+rVV10 can choose the wrong magnetic order, or give one to a crystal that really has none."], "caution": "Some of these results are doubtful; see the notes after them.", "values": {"electron_mass_mₑ": 4.9, "electron_masses_by_direction_mₑ": {"along c": 2.1, "along a": 7.0, "along b": "over 50"}, "electron_density_of_states_mass_mₑ": 5.2, "effective_density_of_conduction_states_at_300_K_per_cm3": 3e+20, "conduction_bottom_at": "zone-boundary point k = (0.5, 0.5, 0)", "distance_to_the_next_conduction_band_of_its_spin_eV": 0.03, "distance_to_the_conduction_bottom_of_the_other_spin_eV": 0.14, "hole_mass_mₑ": 1.1, "hole_masses_by_direction_mₑ": {"along c": 0.51, "along a": 1.8, "along b": 4.8}, "hole_density_of_states_mass_mₑ": 0.79, "effective_density_of_valence_states_at_300_K_per_cm3": 1.8e+19, "valence_top_at": "Γ", "distance_to_the_next_valence_band_of_its_spin_eV": 0.08, "distance_to_the_valence_top_of_the_other_spin_eV": 1.16}, "structure": {"cell": {"a": 4.302, "b": 15.035, "c": 11.153}, "sites": [["Rb", "4c", 0, 0.2543, 0.25], ["Hg", "4c", 0, 0.5461, 0.25], ["Pu", "4a", 0, 0, 0], ["Se", "4c", 0, 0.9319, 0.25], ["Se", "8f", 0, 0.37, 0.5465]], "relaxed_in": "r²SCAN+rVV10", "starting_structure": "a calculated one from the Alexandria database"}, "ground_state": {"method": "r²SCAN+rVV10", "program": "dft", "energy_above_hull_meV_per_atom": 0, "magnetic_order": "ferromagnetic", "kind_of_order_is_decided_in_this_method": false}, "notes_on_the_results": {"notes": ["Electrons, whose edge lies at the zone-boundary point k = (0.5, 0.5, 0): 2.11 mₑ along c, 7.04 along a and over 720 along b, with a harmonic mean of 4.86. Their density-of-states mass, that of one band with both spins which would hold as many carriers as all their valleys do, is 5.21 mₑ. At the edge's own wavevector, the next band of its spin lies 0.15 eV higher. Among the states within 0.1 eV of the edge, that vertical distance falls to about 0.03 eV. The other spin's edge lies about 0.14 eV higher.", "HSE06 puts the conduction bottom at Γ, so the electrons' masses may differ from these.", "The gap of these bands, 0.59 eV, is well under HSE06's, 1.70, so their edges may be other states than the real ones, or have other shapes.", "The remaining notes are on the crystal's structure and ground state.", "The ground state's moments on plutonium are the spins alone, without the orbital moments that spin–orbit coupling brings. The real moments on plutonium, and their order, may be quite different, or they may vanish.", "The magnetic order is undecided, since the lowest states are too close to rank with confidence.", "The gap depends on the order: in r²SCAN+rVV10 and on the same k-points, another state, with opposed spins and no net moment, has a gap that is 0.05 eV wider."]}, "run_times": {"this_property": ["r²SCAN+rVV10 single point with band energies, 7 runs (12 atoms, 120 k-points, spin-polarised): from 49 s (bands at 1 k-point) to 3.5 min (bands at 320 k-points) on 16 vCPUs (Intel Xeon), summing to 14 min.", "BoltzTraP2, band interpolation and Boltzmann transport (12 atoms, 11 bands, 496 irreducible k-points): 18 s on 4 vCPUs (AMD EPYC).", "Together these used 3.7 vCPU-hours."]}}